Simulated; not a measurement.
{"formula": "Zr8Ga2C3N3", "space_group": "P-3m1", "property": "electric field gradients and quadrupole couplings", "method": {"name": "r²SCAN", "program": "dft", "known_error": "In our tests on 74 crystals, 83 quadrupole couplings of various elements lay typically 10% from the measured ones, and within 25% four times in five, though small ones can be far off."}, "notes": ["The gradients are for atoms at rest. Vzz is the tensor's principal value of largest size. A coupling is the size of eQVzz/h, for the isotope's tabulated quadrupole moment Q (Stone, IAEA, INDC(NDS)-0833, 2021). A site's number counts its element's sites in the structure's order."], "values": {"sites": {"Zr1": {"Vzz_1e21_V_per_m2": 5.12, "asymmetry": 0.0, "isotope": "91Zr", "quadrupole_coupling_size_MHz": 21.8, "highest_NQR_line_MHz": 6.54}, "Zr2": {"Vzz_1e21_V_per_m2": 2.14, "asymmetry": 0.0, "isotope": "91Zr", "quadrupole_coupling_size_MHz": 9.09, "highest_NQR_line_MHz": 2.73}, "Zr3": {"Vzz_1e21_V_per_m2": 0.1, "asymmetry": 0.0, "isotope": "91Zr", "quadrupole_coupling_size_MHz": 0.413, "highest_NQR_line_MHz": 0.124}, "Zr4": {"Vzz_1e21_V_per_m2": 0.94, "asymmetry": 0.0, "isotope": "91Zr", "quadrupole_coupling_size_MHz": 3.99, "highest_NQR_line_MHz": 1.2}, "Ga": {"Vzz_1e21_V_per_m2": -16.3, "asymmetry": 0.0, "Vzz_axis": "along c", "isotope": "69Ga", "quadrupole_coupling_size_MHz": 67.5, "highest_NQR_line_MHz": 33.8}, "C1": {"Vzz_1e21_V_per_m2": 0.69, "asymmetry": 0.0}, "C2": {"Vzz_1e21_V_per_m2": 0.56, "asymmetry": 0.0}, "N1": {"Vzz_1e21_V_per_m2": -0.69, "asymmetry": 0.0, "isotope": "14N", "quadrupole_coupling_size_MHz": 0.339, "highest_NQR_line_MHz": 0.254}, "N2": {"Vzz_1e21_V_per_m2": -0.21, "asymmetry": 0.0, "isotope": "14N", "quadrupole_coupling_size_MHz": 0.103, "highest_NQR_line_MHz": 0.077}}}, "structure": {"cell": {"a": 3.308, "c": 24.607}, "sites": [["Zr", "2c", 0, 0, 0.1612], ["Zr", "2c", 0, 0, 0.344], ["Zr", "2d", "1/3", "2/3", 0.0536], ["Zr", "2d", "1/3", "2/3", 0.4457], ["Ga", "2d", "1/3", "2/3", 0.2536], ["C", "1a", 0, 0, 0], ["C", "2d", "1/3", "2/3", 0.8865], ["N", "1b", 0, 0, 0.5], ["N", "2d", "1/3", "2/3", 0.6056]], "relaxed_in": "r²SCAN", "starting_structure": "a calculated one from the Open Quantum Materials Database"}, "ground_state": {"method": "r²SCAN", "program": "dft", "energy_above_hull_meV_per_atom": 62, "magnetic_order": "none"}, "notes_on_the_results": {"notes": ["By Löwdin's projections, Ga's p orbital along the axis of Vzz holds 1.06 electrons, and the two across it 0.64 each on average. These counts move charge from anions to cations, so they compare only between sites with like neighbours, and to about 0.03 electron. In our tests such counts followed large changes of a gradient, but not always those of about 10%.", "At Zr1, Zr2, Zr3, Zr4, C1, C2, N1 and N2, a coarser mesh of k-points may change the gradient by up to a quarter, or by 0.04 × 10²¹ V/m² where it is small."]}, "run_times": {"this_property": ["r²SCAN single point with electric field gradients, 2 runs (16 atoms): 8 s (900 k-points) and 11 s (450 k-points) on 16 vCPUs (AMD EPYC).", "r²SCAN single point (16 atoms, 450 k-points): 9 s on 16 vCPUs (AMD EPYC).", "Together these used 7.5 vCPU-minutes."]}}